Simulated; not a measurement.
{"formula": "La5AgZn4", "space_group": "P4/mmm", "property": "magnetic ground state among collinear orders", "method": {"name": "r²SCAN", "program": "dft", "known_error": "On metals with no moment on V to Ni or in an f shell in our tests, it told rightly whether a magnet has a net moment or is an antiferromagnet in 4 of 7, gave moments to 7 of 18 that have no magnetic order, and made weak magnets' moments several times too large. Its competing phases and elements may have used any of our builds. Put on one zero, their energies agreed within 0.13 meV per atom in nine of ten, but about one magnetic run in fifty ended in another state."}, "notes": ["The moments are spins alone, and a site's is that within a sphere whose radius is about 0.4 of its atom's shortest bond.", "A label such as La1 counts that element's sites, in the structure's order.", "The polarisation is averaged over about 0.1 eV."], "caution": "Some of these results are doubtful; see the notes after them.", "structure": {"cell": {"a": 3.772, "c": 18.76}, "sites": [["La", "1a", 0, 0, 0], ["La", "2g", 0, 0, 0.1988], ["La", "2g", 0, 0, 0.3953], ["Ag", "1d", 0.5, 0.5, 0.5], ["Zn", "2h", 0.5, 0.5, 0.1], ["Zn", "2h", 0.5, 0.5, 0.2966]], "relaxed_in": "r²SCAN", "starting_structure": "a calculated one from the Alexandria database"}, "values": {"magnetic_order": "ferrimagnetic", "kind_of_order_is_decided_in_this_method": false, "net_moment_μB_per_formula_unit": 0.17, "magnetisation_T": 0.007, "site_moments_μB": {"La1": 0.05, "La2": -0.05, "La3": 0.06}, "spin_polarisation_at_fermi_level_percent": 4, "list_of_orders": [{"order": "weak moments", "energy_meV_per_magnetic_atom": 0}, {"order": "no moments", "energy_meV_per_magnetic_atom": 1.1}]}, "ground_state": {"method": "r²SCAN", "program": "dft", "energy_above_hull_meV_per_atom": 0}, "notes_on_the_results": {"notes": ["By their coarse meshes of k-points, the list's energies can be several meV off.", "The magnetic order is undecided, since the lowest states are too close to rank with confidence. The values are for one of them. Spins are opposed in all of the La2–La3 pairs at 3.69 Å and in all of the La1–La2 pairs at 3.73 Å. DFT often gives a metal weak moments that the real one lacks, so this one's may not be real.", "No state is clearly lower than this one, of those found from seven collinear starts. The list's distances and energies, per La, are from rougher runs with fewer k-points, on the structure relaxed from parallel spins. With the full k-points, and relaxed only where that promised a gain, the best other state whose large spins aren't parallel, which has no moments, lies 0.9 meV per La higher. One rougher run, whose opposed spins are slight within the atomic spheres, ended 0.6 meV per La above parallel spins, and isn't counted among the other states."]}}